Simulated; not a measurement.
{"material": "amorphous Al₅₇Ti₂₉Hf₁₄ oxide", "nominal_atomic_percent": {"Al": 20.99, "Hf": 5.16, "O": 63.17, "Ti": 10.68}, "how_its_cells_were_made": "The learned potential PET-MAD-S 1.6 cooled 6 melts of about 101 atoms (starting temperature 3100 to 3600 K) at 69 to 79 K/ps, with its pressure corrected to DFT's, to 45% of their starting temperature, and then to 300 K in a few ps. VASP, in r²SCAN+rVV10 without spin, then relaxed each glass's atoms and volume at 0 K. Springs kept the hot anions from pairing. So fast a quench leaves more disorder than a real glass has, and the composition may really crystallise or unmix.", "cell": "Number 2 of 6. One cell's values scatter about the glass's.", "atoms_in_the_cell": {"Al": 20, "Hf": 5, "O": 62, "Ti": 11}, "structure": {"method": "A learned potential's quench, last relaxed in r²SCAN+rVV10 by our DFT code.", "cubic_cell_side_angstrom": 10.079, "positions_angstrom": {"Al": [[6.78, 6.65, 6.68], [1.04, 8.32, 6.51], [8.08, 4.71, 8.98], [0.6, 6.73, 9.21], [7.59, 2.57, 2.52], [9.4, 0.74, 3.44], [3.0, 6.34, 2.78], [4.08, 3.39, 2.96], [7.17, 5.23, 3.86], [5.81, 1.22, 7.1], [3.54, 6.42, 8.25], [5.42, 4.23, 8.12], [4.0, 2.62, 5.83], [3.16, 8.56, 0.59], [8.38, 9.13, 7.19], [4.44, 5.5, 5.35], [0.32, 9.65, 9.21], [0.11, 2.49, 0.74], [8.82, 7.81, 4.52], [0.7, 3.99, 7.73]], "Hf": [[5.99, 4.85, 0.96], [5.2, 1.23, 0.97], [9.84, 5.22, 2.19], [5.81, 8.09, 2.49], [2.93, 0.22, 3.73]], "O": [[0.03, 8.09, 8.12], [0.8, 4.48, 3.7], [2.17, 9.23, 2.18], [4.22, 3.89, 4.63], [7.66, 7.65, 1.96], [6.03, 0.78, 8.92], [4.56, 9.02, 4.57], [9.38, 2.07, 2.22], [4.52, 5.07, 9.54], [1.95, 3.18, 8.76], [2.24, 9.36, 5.56], [1.58, 0.32, 7.99], [5.24, 1.46, 5.31], [7.04, 8.49, 4.14], [5.3, 7.6, 7.09], [2.15, 5.81, 9.27], [8.14, 7.61, 6.19], [8.72, 6.14, 3.75], [9.71, 6.72, 0.67], [7.98, 4.3, 1.87], [6.18, 5.84, 5.21], [1.51, 8.31, 10.05], [9.05, 3.05, 9.55], [7.32, 2.37, 7.26], [3.68, 0.11, 0.04], [3.77, 2.62, 0.18], [8.85, 0.37, 8.52], [9.57, 8.98, 3.26], [7.51, 0.94, 3.43], [1.04, 0.81, 3.95], [6.58, 3.57, 9.45], [7.3, 8.29, 8.49], [5.95, 5.9, 2.68], [7.46, 3.5, 4.22], [6.98, 10.04, 6.35], [7.23, 1.54, 0.89], [0.42, 7.25, 5.23], [4.43, 9.96, 7.37], [9.76, 5.26, 8.54], [1.6, 4.83, 6.49], [1.03, 3.99, 1.01], [5.18, 0.02, 2.58], [9.05, 4.69, 6.01], [3.4, 1.85, 2.73], [9.24, 1.67, 4.97], [5.67, 3.06, 2.13], [3.95, 7.47, 1.79], [0.03, 2.55, 6.96], [4.1, 7.78, 9.29], [3.48, 4.76, 1.98], [4.72, 2.71, 7.44], [6.08, 8.8, 0.52], [7.33, 6.0, 10.04], [1.3, 6.7, 2.42], [1.03, 1.1, 0.18], [6.93, 5.18, 7.65], [2.5, 1.84, 5.67], [2.57, 7.5, 7.15], [4.25, 5.24, 7.08], [9.83, 9.59, 6.15], [9.33, 9.16, 0.56], [3.41, 6.52, 4.45]], "Ti": [[2.5, 1.36, 9.15], [0.53, 8.33, 1.8], [3.85, 8.63, 6.23], [5.51, 8.87, 8.72], [7.93, 7.86, 0.28], [2.76, 4.21, 0.12], [0.49, 5.39, 5.23], [8.41, 3.0, 5.87], [6.34, 0.08, 4.55], [7.74, 1.73, 9.15], [0.8, 1.13, 5.89]]}}, "density": {"method": "The volume that VASP's r²SCAN+rVV10 gave after the learned potential's quench.", "known_error": "It was 4% from the measured density (root mean square) in 45 oxide glasses and dense films.", "g_per_cm3": 4.78}, "thermal_conductivity": {"method": "Calculated by the harmonic theory of Allen and Feldman, in r²SCAN+rVV10 without spin, by our plane-wave PAW DFT code. That relaxed the cell's atoms again at its volume, to 0.003 eV/Å, and found its force constants by perturbation theory, at 500 eV and Γ. They were interpolated to 4×4×4 wavevectors, with the long-ranged forces of the Born charges. A mode's diffusivity sums its couplings to the others by the heat flux, and we gave that sum's delta function a Gaussian's standard deviation of 1.4 meV, which is four spacings of the lower half of the modes. The modes have Bose–Einstein statistics, and the structure is frozen at every temperature. Anharmonicity, the long free paths of sound waves, any electrons' heat and a film's interfaces are left out.", "known_error": "It usually reads low, and it failed its check on films. For about 55 bulk oxide glasses at room temperature, it gave a median 0.8 of the measured value, and 0.65 to 1.1 for eight in ten. About a quarter of those were measured as diffusivities, which we multiplied by our own heat capacities. For 19 oxide and nitride films the median was 0.8 too, but that range was 0.5 to 1.6, and it predicted the changes between one laboratory's films no better than assuming none. In–Zn and In–Ga–Zn oxides read 0.45 to 0.75, and no oxide of Hf or Zr could be checked. Other temperatures are nearly unchecked, and the cold values can be much lower still, as Si₃N₄'s was at 100 K.", "at_300_k_w_per_m_k": 1.24, "along_x_y_and_z_at_300_k_w_per_m_k": [1.2, 1.26, 1.25], "by_temperature_w_per_m_k": {"100 K": 0.46, "150 K": 0.738, "200 K": 0.956, "250 K": 1.12, "300 K": 1.24, "400 K": 1.39, "500 K": 1.47, "600 K": 1.53}}, "dielectric_response": {"method": "Perturbation theory in r²SCAN+rVV10 by our DFT code, on a shifted 2×2×2 mesh, with the ions' part from the harmonic modes at Γ. One soft mode can dominate that part in a cell.", "known_error": "These weren't themselves checked against measurements. In 356 oxide cells both constants were a median 2% above those of a method in VASP, whose static constant erred by about 25% against measured oxides. That one was 1.6 to 1.8 times too high for five of nine films with much La or Zr, and only 0.4 to 0.6 of the four highest measured constants, those of Nb₂O₅, SrTa₂O₆, LaLuO₃ and a bismuth borate.", "electronic_dielectric_constant": 4.1, "static_dielectric_constant": 20.9, "mean_born_charges_e": {"Al": 3.11, "Hf": 5.0, "O": -2.22, "Ti": 4.58}}, "run_times": ["r²SCAN+rVV10 relaxation, perturbation theory with a field and Allen–Feldman sums in our DFT code (98 atoms): 424 s on 16 vCPUs (AMD EPYC)."]}